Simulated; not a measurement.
{"formula": "Rb3LiU2Se6", "space_group": "C2/m", "property": "relaxed structure and formation energy", "method": {"name": "r²SCAN+rVV10", "program": "dft", "known_error": "On compounds of Pa to Cm in our tests, with or without rVV10, it missed over 50 measured formation enthalpies by 0.07 to 0.08 eV per atom and 147 volumes by 2.2% on average. Its competing phases and elements may have used any of our builds. Put on one zero, their energies agreed within 0.13 meV per atom in nine of ten, but about one magnetic run in fifty ended in another state."}, "notes": ["A learned potential took the relaxation's first steps, and DFT finished it. No distortion of lower symmetry was looked for, except any that an order of spins or orbitals brings, so the crystal may be unstable against one.", "The values with spin–orbit coupling rest on a further run, with no atom moved and the spins started along c. All the others leave it out. With Pa to Cm we haven't tested the coupling's effect on the formation energy against measurement, and it can differ much between functionals and between programs.", "The hull is built from a list of measured and predicted phases of these elements, in the same method. Most of those were relaxed by a learned potential and then loosely by DFT, which in a few left the potential's cell as it was.", "In our tests the cohesive energies of Th to Cm missed by up to 1 eV per atom.", "A label such as Rb1 counts that element's sites, in the structure's order.", "The formation energy is relative to bcc Rb, bcc Li, α-U and trigonal Se.", "Our list of phases has no other structure of this formula, so none was compared.", "A partly filled 5f shell has several states in r²SCAN, and a calculation can end in one that is up to 0.1 eV per atom above the lowest, with another gap and another ranking of the magnetic orders.", "The moments on uranium are the spins alone, without the orbital moment, which opposes the spin and is usually as large or larger. The real moments on uranium, and their order, may be quite different, or they may vanish.", "Uranium has no stable isotope, so this crystal is radioactive.", "Its two gaps alone don't show whether spin–orbit coupling has inverted the bands.", "r²SCAN+rVV10 can give a metal moments that are too large, or that the real one lacks, and can choose the wrong order."], "caution": "Some of these results are doubtful; see the notes after them.", "structure": {"cell": {"a": 7.313, "b": 12.671, "c": 8.216, "beta": 107.06}, "sites": [["Rb", "2a", 0, 0, 0], ["Rb", "4g", 0, 0.3411, 0], ["Li", "2d", 0, 0.5, 0.5], ["U", "4h", 0, 0.1672, 0.5], ["Se", "4i", 0.2196, 0, 0.6927], ["Se", "8j", 0.2394, 0.326, 0.698]], "relaxed_in": "r²SCAN+rVV10", "before_relaxation": {"source": "a calculated one from the Alexandria database", "space_group": "C2/m", "cell": {"a": 7.381, "b": 12.794, "c": 8.298, "beta": 107.13}, "sites": [["Rb", "2a", 0, 0, 0], ["Rb", "4g", 0, 0.3395, 0], ["Li", "2d", 0, 0.5, 0.5], ["U", "4h", 0, 0.1671, 0.5], ["Se", "4i", 0.218, 0, 0.6905], ["Se", "8j", 0.2383, 0.3262, 0.6939]]}}, "values": {"formation_energy_eV_per_atom": -1.562, "energy_above_hull_meV_per_atom": 8, "cohesive_energy_eV_per_atom": 4.26, "band_gap_eV": 0.0, "states_at_fermi_level_per_eV_per_atom": 0.2, "unenhanced_sommerfeld_coefficient_mJ_per_K2_per_mol_of_atoms": 0.46, "density_g_per_cm3": 5.54, "volume_Å3_per_atom": 30.33, "magnetic_order": "ferromagnetic", "kind_of_order_is_decided_in_this_method": false, "net_moment_μB_per_formula_unit": 4.0, "formation_energy_with_spin_orbit_eV_per_atom": -1.579, "band_gap_with_spin_orbit_eV": 0.11, "dimensions_of_bonding": 3, "is_polar": false, "nearest_neighbours_Å": {"U–Se": 2.84, "Li–Se": 2.94, "Rb–Se": 3.37}, "neighbours": {"Rb1": "6 Se (2 at 3.37 and 4 at 3.45 Å) [RbSe₆ octahedron, angles 75 to 105°]", "Rb2": "6 Se (2 at 3.39, 2 at 3.41 and 2 at 3.44 Å) [RbSe₆ octahedron, angles 75 to 108°]", "Li": "6 Se (2 at 2.94 and 4 at 2.98 Å) [LiSe₆ octahedron, angles 84 to 96°]", "U": "6 Se (4 at 2.84 and 2 at 2.85 Å) [USe₆ octahedron, angles 84 to 94°]", "Se1": "2 U at 2.84 Å, 1 Li at 2.94 Å and 3 Rb (1 at 3.37 and 2 at 3.41 Å)", "Se2": "2 U at 2.84 and 2.85 Å, 1 Li at 2.98 Å and 3 Rb (1 at 3.39, 1 at 3.44 and 1 at 3.45 Å)"}, "lowest_mixture_of_other_formulas": [{"formula": "Rb2USe3", "space_group": "C2/m", "share_of_atoms": 0.5, "formation_energy_eV_per_atom": -1.571, "structure_is_by_analogy": true}, {"formula": "RbLiUSe3", "space_group": "Cmcm", "share_of_atoms": 0.5, "formation_energy_eV_per_atom": -1.569, "structure_is_from": "OQMD"}], "energy_above_that_mixture_meV_per_atom": 8}, "notes_on_the_results": {"notes": ["The states at the Fermi level are averaged over about 0.1 eV. Its bands overlap so little that this average may be what gives it most of them, so they and the Sommerfeld coefficient are only rough.", "Another state ties with parallel spins, which are shown by convention.", "Through its 6 Se, Li shares edges with 6 U. Through its 6 Se, U shares edges with 3 Li and 3 U. That count leaves out Rb.", "The magnetic order is undecided, since the lowest states are too close to rank with confidence.", "The magnetic order is in doubt, since the runs that ranked the orders may have filled the orbitals differently.", "Any gap is under 0.05 eV, as the valence and conduction bands touch or nearly do. r²SCAN puts the filled 5f levels of uranium too high and the empty ones too low, which can close a gap, and then makes its magnetic order unreliable.", "Its bands, in r²SCAN+rVV10, touch or overlap only slightly, and that functional can close a real gap."]}, "run_times": {"relaxation_and_ground_state": ["The learned potential PET-OMat, first guess at the structure, which DFT may not use (12 atoms): 10 s on 4 vCPUs (AMD EPYC).", "r²SCAN+rVV10 single point (12 atoms, 30 k-points, spin-polarised): 47 s on 4 vCPUs (Intel Xeon).", "r²SCAN+rVV10 single point, 15 runs (light settings): from 17 s (12 atoms, 135 k-points) to 1.8 min (24 atoms, 90 k-points, spin-polarised) on 16 vCPUs, summing to 12 min.", "r²SCAN+rVV10 relaxation, 5 runs (spin-polarised): from 2.5 min (12 atoms, 108 k-points, 4 steps) to 8.4 min (24 atoms, 147 k-points, 2 steps) on 16 vCPUs (Intel Xeon), summing to 24 min.", "r²SCAN+rVV10 relaxation, 2 runs (24 atoms, spin-polarised, 2 steps): 15 min (54 k-points) and 18 min (147 k-points) on 32 vCPUs (Intel Xeon).", "r²SCAN+rVV10 single point (24 atoms, 80 k-points, spin-polarised, light settings): 79 s on 16 vCPUs (Intel Xeon).", "r²SCAN+rVV10 single point (24 atoms, 147 k-points, spin-polarised): 12 min on 32 vCPUs (Intel Xeon).", "r²SCAN+rVV10 single point with band energies (12 atoms, 240 k-points, bands at 217 k-points, spin-polarised): 61 s on 16 vCPUs (AMD EPYC).", "r²SCAN+rVV10 single point with band energies, 4 runs (12 atoms, 240 k-points, spin-polarised): from 2.7 min (bands at 45 k-points) to 4.2 min (bands at 34 k-points) on 16 vCPUs (Intel Xeon), summing to 14 min.", "r²SCAN+rVV10 single point with density of states (12 atoms, 4×4×4 k-mesh, 8×8×8 k-mesh for the density of states, spin-polarised): 26 s on 16 vCPUs (Intel Xeon).", "r²SCAN+rVV10+SOC single point with density of states (12 atoms, 4×4×4 k-mesh, 8×8×8 k-mesh for the density of states): 7.3 min on 16 vCPUs (Intel Xeon).", "r²SCAN+rVV10+SOC single point with band energies, 2 runs (12 atoms, 4×4×4 k-mesh): 61 s (with a search for the band edges over many further k-points) and 99 s (bands at 16 k-points) on 16 vCPUs (Intel Xeon).", "Together these used 41 vCPU-hours."]}}